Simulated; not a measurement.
{"formula": "Ag5MgS4", "space_group": "Immm", "property": "plasma frequency and Fermi velocity", "method": {"name": "r²SCAN", "program": "The DFT code and BoltzTraP2 26.3.1", "known_error": "In our tests on 28 metals, its plasma frequencies missed the measured ones by 13% in the median and were mostly too high, most of all in the magnets Fe and FeSn, at 1.7 and 2.6 times the measured."}, "notes": ["BoltzTraP2 interpolated the bands from 454 irreducible k-points. The sums over the Fermi surface are at 300 K, without spin–orbit coupling. The plasma frequency is Drude's, unscreened. All electrons are taken to have one mean free path λ, which isn't calculated. Correlations that make electrons heavier are left out."], "values": {"plasma_frequency_eV": 2.66, "rms_fermi_velocity_1e5_m_per_s": 3.71, "resistivity_times_mean_free_path_1e-16_ohm_m2": 28.0, "lowest_plasma_frequency_eV": 2.08, "highest_plasma_frequency_eV": 3.33, "resistivity_times_mean_free_path_along_best_axis_1e-16_ohm_m2": 19.3, "resistivity_times_mean_free_path_along_worst_axis_1e-16_ohm_m2": 37.3}, "structure": {"cell": {"a": 3.823, "b": 7.132, "c": 14.185}, "sites": [["Ag", "2a", 0, 0, 0], ["Ag", "8l", 0, 0.2938, 0.3266], ["Mg", "2d", 0.5, 0, 0.5], ["S", "4h", 0, 0.2431, 0.5], ["S", "4j", 0.5, 0, 0.3134]], "relaxed_in": "r²SCAN", "starting_structure": "a calculated one from the Alexandria database"}, "ground_state": {"method": "r²SCAN", "program": "dft", "energy_above_hull_meV_per_atom": 78, "magnetic_order": "none"}, "notes_on_the_results": {"notes": ["The plasma frequency is 3.33 eV along b, 2.40 along c and 2.08 along a, with a root mean square of 2.66. On their own k-mesh, these sums have 0.38 states per eV and atom at the Fermi level.", "The resistivity times λ is 19.3 × 10⁻¹⁶ Ω m² along b, 35.2 along c and 37.3 along a, with a harmonic mean of 28.0."]}, "run_times": {"this_property": ["r²SCAN single point with band energies, 5 runs (10 atoms, 240 k-points): from 8 s (bands at 188 k-points) to 20 s (bands at 320 k-points) on 16 vCPUs, summing to 63 s.", "BoltzTraP2, band interpolation and Boltzmann transport, 3 runs (10 atoms, 3 bands): from 3 s (77 irreducible k-points) to 3 s (454 irreducible k-points) on 4 vCPUs (AMD EPYC), summing to 9 s.", "Together these used 17 vCPU-minutes."]}}